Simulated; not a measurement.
{"formula": "GaAl3N4", "space_group": "Pmn2_1", "property": "point defect", "of": {"defect": "interstitial H"}, "method": {"name": "HSE06 supercell at one k-point, with the atoms held where r²SCAN left them after a search in PBEsol, and corrected for its size", "program": "VASP 6.6.1, with our DFT code for the band gap and the permittivities, and pydefect 0.10.1 for the correction", "known_error": "Hydrogen's levels were 0.09 eV from measured ones on average in eight semiconductors, though in wide gaps it came out deep where a shallow state is also seen."}, "notes": ["Charges from +1 to −1 were calculated, in a supercell of 64 atoms whose images lie 9.7 Å apart. There, at one mean-value k-point, away from Γ, VASP relaxed eleven defect structures with PBEsol, and then, with r²SCAN, the best at each charge that the defect held. A relaxation stops, often at its first step in the second functional, once it is predicted to gain under 4 meV more in the first or 8 meV in the second, and that gain is counted. One that runs out of steps may have up to 50 meV left. The size correction (after Kumagai and Oba) uses a static permittivity of 8.1 to 9.4 by axis.", "Only its likeliest places were calculated, so a lower one may have been missed. Only the nearest neighbours are listed, so longer bonds may be left out.", "The remaining notes are on the crystal's structure and ground state.", "The gap in r²SCAN is typically 20 to 30% too narrow, by our tests."], "caution": "Some of these results are doubtful; see the notes after them.", "structure": {"cell": {"a": 6.248, "b": 5.41, "c": 5.039}, "sites": [["Ga", "2a", 0, 0.1661, 0], ["Al", "2a", 0, 0.8314, 0.4996], ["Al", "4b", 0.2499, 0.3339, 0.4995], ["N", "2a", 0, 0.1651, 0.3899], ["N", "2a", 0, 0.8248, 0.876], ["N", "4b", 0.2444, 0.6631, 0.3758]], "relaxed_in": "r²SCAN", "starting_structure": "a calculated one from the Alexandria database"}, "values": {"host_band_gap_eV": 4.96, "stable_charges": [1, -1], "transition_levels": [{"charges": "+1/-1", "above_valence_band_eV": 3.14, "below_conduction_band_eV": 1.82}]}, "ground_state": {"method": "r²SCAN", "program": "our DFT code", "energy_above_hull_meV_per_atom": 2, "magnetic_order": "none"}, "notes_on_the_results": {"notes": ["VASP then ran HSE06 on three of the defect's structures and on the perfect cell, with the atoms held. Those are the states that were stable in r²SCAN or might become so, and the hybrid hasn't tested any other charge. The valence-band top is the perfect cell's highest level, moved by r²SCAN's step from its k-point to the true top, and the gap of 5.0 eV is HSE06's by our DFT code.", "As the Fermi level rises through the gap, the defect's charge goes from +1 to −1. (+1/−1) lies 3.14 eV above the valence-band top and 1.82 eV below the conduction-band bottom. It takes more than one electron at once (negative U), and there the charge 0 lies 0.75 eV higher.", "Counting from the valence-band top, the study from r²SCAN's energies, in the same gap, has (+1/−1) at 3.14 eV.", "At a charge of +1, it has 1 N at 1.04 Å. At a charge of −1, it has 2 Al at 1.74 Å and 1 Ga at 1.81 Å.", "HSE06 often makes so wide a gap too narrow, by a few tenths of an eV or, in the widest, by over 2 eV, so levels may lie further from one edge or both than is given, and one just inside the true gap may be missed."]}, "run_times": {"this_property": ["Our DFT code, r²SCAN single point (16 atoms, 54 k-points): 5 s on 4 vCPUs (AMD EPYC).", "Our DFT code, HSE06 single point (16 atoms, 36 k-points): 19 s on 16 vCPUs (AMD EPYC).", "Our DFT code, r²SCAN single point with band energies (16 atoms, 108 k-points, bands at 4 k-points): 7 s on 4 vCPUs (AMD EPYC).", "Our DFT code, r²SCAN DFPT Γ-point phonons, permittivity and Born charges with their ground state (16 atoms, 54 k-points, further k-points of its own for the field's response): 25 s on 16 vCPUs (AMD EPYC).", "pydefect, finite-size charge corrections, 13 runs: 2 to 3 s each on 4 vCPUs (AMD EPYC), summing to 36 s.", "Its runs, timed or not, include those on the perfect crystal, and the semilocal search for the defect's structures."]}}